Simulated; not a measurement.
{"material": "Rh(111) on HfN(001) (rock salt structure)", "family": "metal films on ceramics with which they would react", "design": {"metal": "Rh(111)", "substrate": "HfN(001)"}, "interface": "Rh(111) on HfN(001) (rock salt structure)", "metal_structure": "fcc", "model": "A clean film on a clean face, at 0 K. It is strained to a common cell with at least six of its atoms to a layer, and never to a smaller one or a multiple of that, even where the two lattices match, so it usually meets the face at many different sites. The work of adhesion is the work to part them, or twice the metal's surface energy if that is less. The contact angle follows from it by the Young–Dupré equation.", "method": "r²SCAN+rVV10 with PAW at 450 eV, in the DFT code. The learned potential PET-MAD searched for the face's reconstruction and the film's placing, and DFT relaxed the lowest that it found, with the ceramic's lower half held and the film's outer layers rigid. There is no dipole correction. Each material's crystal and surface energy, and an insulator's band edges, were calculated once beforehand, and aren't among this design's timed runs.", "check_against_measurements": {"summary": "This method failed its check. On 45 pairs that would react, changes in the work of adhesion were 1.3 J/m² from those of liquid drops, mostly read at second hand, where 0.45 was allowed and predicting none gives 0.94. Under half of the large changes had the right sign. The drops' works were divided by 0.78, for temperature. A real drop lies on the products of its reaction, while this film lies on the unreacted crystal. The angle was not scored, and the height and any barrier are unchecked.", "properties": {}}, "known_limit": "The work to part is the strained film's, while the metal's surface energy is the unstrained one. The contact angle, the cap on the work of adhesion and any interface energy therefore mix the two, and may be biased where the strain changes the film's area by over 5%, as it does in this cell. The size of that bias wasn't calculated.", "work_of_adhesion_J_per_m2": 4.4, "work_to_part_J_per_m2": 4.4, "work_to_part_before_sides_relax_J_per_m2": 6.16, "work_to_part_by_PET_MAD_J_per_m2": 3.18, "given_back_as_sides_relax_J_per_m2": {"film": 0.06, "ceramic": 1.7}, "contact_angle_degrees": 50, "metal_surface_energy_J_per_m2": 2.67, "ceramic_surface_energy_mean_of_both_faces_J_per_m2": 2.04, "first_layer_above_highest_ceramic_atom_angstrom": 2.35, "first_layer_to_nearest_ceramic_atom": {"Rh–N": {"least_angstrom": 3.04, "mean_angstrom": 3.16, "film_atoms": 14, "film_atoms_near_the_least": 14, "near_means_within_angstrom": 0.35}, "Rh–Hf": {"least_angstrom": 2.63, "mean_angstrom": 2.7, "film_atoms": 14, "film_atoms_near_the_least": 14, "near_means_within_angstrom": 0.35}}, "in_the_top_angstrom_of_a_cell_of_the_bare_face": "1 N and 1 Hf", "area_angstrom2": 81.5, "film_principal_strains": [-0.0268, -0.0368], "angle_as_laid_between_film_shortest_in_plane_bond_and_face_shortest_repeat_degrees": 15.3, "k_mesh": [6, 2, 1], "structure_relaxed_by_PET_MAD": {"cell_angstrom": [[3.193, 3.193, 0.0], [-12.77, 12.77, 0.0], [0.0, 0.0, 27.259]], "elements": ["N", "N", "N", "N", "N", "N", "N", "N", "Hf", "Hf", "Hf", "Hf", "Hf", "Hf", "Hf", "Hf", "N", "N", "N", "N", "N", "N", "N", "N", "Hf", "Hf", "Hf", "Hf", "Hf", "Hf", "Hf", "Hf", "N", "N", "N", "N", "N", "N", "N", "N", "Hf", "Hf", "Hf", "Hf", "Hf", "Hf", "Hf", "Hf", "N", "N", "N", "N", "N", "N", "N", "N", "Hf", "Hf", "Hf", "Hf", "Hf", "Hf", "Hf", "Hf", "Rh", "Rh", "Rh", "Rh", "Rh", "Rh", "Rh", "Rh", "Rh", "Rh", "Rh", "Rh", "Rh", "Rh", "Rh", "Rh", "Rh", "Rh", "Rh", "Rh", "Rh", "Rh", "Rh", "Rh", "Rh", "Rh", "Rh", "Rh", "Rh", "Rh", "Rh", "Rh", "Rh", "Rh", "Rh", "Rh", "Rh", "Rh", "Rh", "Rh", "Rh", "Rh", "Rh", "Rh", "Rh", "Rh", "Rh", "Rh", "Rh", "Rh", "Rh", "Rh", "Rh", "Rh", "Rh", "Rh"], "positions_angstrom": [[-7.982, 11.174, 5.5], [-7.982, 14.366, 5.5], [-4.789, 7.981, 5.5], [-4.789, 11.174, 5.5], [-1.596, 4.788, 5.5], [-1.596, 7.981, 5.5], [-11.174, 14.366, 5.5], [1.596, 4.788, 5.5], [-6.385, 12.77, 5.663], [-9.578, 12.77, 5.663], [-3.192, 9.578, 5.663], [-6.385, 9.578, 5.663], [0.0, 6.385, 5.663], [-3.192, 6.385, 5.663], [-9.578, 15.963, 5.663], [0.0, 3.192, 5.663], [-9.578, 9.578, 7.816], [-9.578, 12.77, 7.816], [-6.385, 6.385, 7.816], [-6.385, 9.578, 7.816], [-3.193, 3.193, 7.816], [-3.193, 6.385, 7.816], [0.0, 0.0, 7.816], [-0.0, 3.193, 7.816], [-7.982, 11.174, 7.816], [-11.174, 11.174, 7.816], [-4.789, 7.982, 7.816], [-7.982, 7.982, 7.816], [-1.596, 4.789, 7.816], [-4.789, 4.789, 7.816], [1.596, 1.596, 7.816], [-1.596, 1.596, 7.816], [-7.982, 11.175, 10.161], [-11.17, 11.179, 10.165], [-4.786, 7.986, 10.163], [-7.98, 7.984, 10.161], [-1.593, 4.793, 10.162], [-4.79, 4.789, 10.162], [1.596, 1.597, 10.16], [-1.595, 1.598, 10.16], [-9.58, 9.577, 10.13], [-9.576, 12.775, 10.128], [-6.385, 6.39, 10.128], [-6.385, 9.58, 10.128], [-3.19, 3.196, 10.129], [-3.196, 6.384, 10.13], [-0.003, -0.0, 10.13], [-0.001, 3.194, 10.129], [-6.39, 12.767, 12.238], [-9.572, 12.778, 12.24], [-3.188, 9.582, 12.241], [-6.388, 9.581, 12.239], [0.002, 6.393, 12.24], [-3.2, 6.379, 12.236], [3.187, 3.19, 12.239], [-0.0, 3.19, 12.24], [-8.003, 11.156, 12.718], [-7.955, 14.399, 12.715], [-4.772, 8.009, 12.722], [-4.786, 11.18, 12.726], [-1.573, 4.814, 12.722], [-1.626, 7.959, 12.709], [1.576, 1.583, 12.722], [1.593, 4.794, 12.725], [-6.318, 14.246, 15.09], [-6.986, 11.735, 15.095], [-8.142, 16.068, 15.087], [-8.831, 13.558, 15.071], [-9.948, 17.886, 15.099], [-10.654, 15.404, 15.097], [-11.792, 19.707, 15.072], [-12.485, 17.212, 15.083], [-13.61, 21.551, 15.088], [-14.308, 19.042, 15.096], [-15.452, 23.367, 15.077], [-16.115, 20.85, 15.093], [-17.274, 25.208, 15.099], [-17.948, 22.672, 15.084], [-8.452, 12.113, 17.367], [-5.937, 12.806, 17.38], [-10.279, 13.939, 17.367], [-7.777, 14.614, 17.369], [-12.095, 15.769, 17.377], [-9.585, 16.455, 17.38], [-13.934, 17.58, 17.368], [-11.42, 18.266, 17.367], [-15.743, 19.42, 17.381], [-13.24, 20.099, 17.369], [-17.581, 21.228, 17.368], [-15.062, 21.923, 17.37], [-19.393, 23.067, 17.376], [-16.897, 23.741, 17.368], [-7.394, 13.175, 19.572], [-8.078, 10.666, 19.572], [-9.218, 14.999, 19.572], [-9.902, 12.491, 19.572], [-11.042, 16.824, 19.572], [-11.726, 14.315, 19.572], [-12.867, 18.648, 19.572], [-13.551, 16.139, 19.572], [-14.691, 20.472, 19.572], [-15.375, 17.964, 19.572], [-16.515, 22.297, 19.572], [-17.2, 19.788, 19.572], [-18.34, 24.121, 19.572], [-19.024, 21.612, 19.572], [-6.33, 14.239, 21.759], [-7.014, 11.73, 21.759], [-8.154, 16.063, 21.759], [-8.838, 13.555, 21.759], [-9.978, 17.888, 21.759], [-10.662, 15.379, 21.759], [-11.803, 19.712, 21.759], [-12.487, 17.204, 21.759], [-13.627, 21.536, 21.759], [-14.311, 19.028, 21.759], [-15.451, 23.361, 21.759], [-16.135, 20.852, 21.759], [-17.276, 25.185, 21.759], [-17.96, 22.677, 21.759]]}, "structure_relaxed_by_DFT": {"cell_angstrom": [[3.193, 3.193, 0.0], [-12.77, 12.77, 0.0], [0.0, 0.0, 27.259]], "elements": ["N", "N", "N", "N", "N", "N", "N", "N", "Hf", "Hf", "Hf", "Hf", "Hf", "Hf", "Hf", "Hf", "N", "N", "N", "N", "N", "N", "N", "N", "Hf", "Hf", "Hf", "Hf", "Hf", "Hf", "Hf", "Hf", "N", "N", "N", "N", "N", "N", "N", "N", "Hf", "Hf", "Hf", "Hf", "Hf", "Hf", "Hf", "Hf", "N", "N", "N", "N", "N", "N", "N", "N", "Hf", "Hf", "Hf", "Hf", "Hf", "Hf", "Hf", "Hf", "Rh", "Rh", "Rh", "Rh", "Rh", "Rh", "Rh", "Rh", "Rh", "Rh", "Rh", "Rh", "Rh", "Rh", "Rh", "Rh", "Rh", "Rh", "Rh", "Rh", "Rh", "Rh", "Rh", "Rh", "Rh", "Rh", "Rh", "Rh", "Rh", "Rh", "Rh", "Rh", "Rh", "Rh", "Rh", "Rh", "Rh", "Rh", "Rh", "Rh", "Rh", "Rh", "Rh", "Rh", "Rh", "Rh", "Rh", "Rh", "Rh", "Rh", "Rh", "Rh", "Rh", "Rh", "Rh", "Rh"], "positions_angstrom": [[-7.982, 11.174, 5.5], [-7.982, 14.366, 5.5], [-4.789, 7.981, 5.5], [-4.789, 11.174, 5.5], [-1.596, 4.788, 5.5], [-1.596, 7.981, 5.5], [-11.174, 14.366, 5.5], [1.596, 4.788, 5.5], [-6.385, 12.77, 5.663], [-9.578, 12.77, 5.663], [-3.192, 9.578, 5.663], [-6.385, 9.578, 5.663], [0.0, 6.385, 5.663], [-3.192, 6.385, 5.663], [-9.578, 15.963, 5.663], [0.0, 3.192, 5.663], [-9.578, 9.578, 7.816], [-9.578, 12.77, 7.816], [-6.385, 6.385, 7.816], [-6.385, 9.578, 7.816], [-3.193, 3.193, 7.816], [-3.193, 6.385, 7.816], [0.0, 0.0, 7.816], [0.0, 3.193, 7.816], [-7.982, 11.174, 7.816], [-11.174, 11.174, 7.816], [-4.789, 7.982, 7.816], [-7.982, 7.982, 7.816], [-1.596, 4.789, 7.816], [-4.789, 4.789, 7.816], [1.596, 1.596, 7.816], [-1.596, 1.596, 7.816], [-7.983, 11.172, 10.136], [-11.176, 11.173, 10.139], [-4.792, 7.98, 10.138], [-7.983, 7.98, 10.137], [-1.598, 4.786, 10.138], [-4.791, 4.786, 10.136], [1.594, 1.595, 10.136], [-1.598, 1.595, 10.136], [-9.58, 9.573, 10.131], [-9.577, 12.772, 10.126], [-6.386, 6.386, 10.129], [-6.387, 9.577, 10.132], [-3.192, 3.192, 10.128], [-3.197, 6.381, 10.129], [-0.004, -0.002, 10.131], [-0.001, 3.19, 10.132], [-6.392, 12.762, 12.217], [-9.578, 12.77, 12.213], [-3.191, 9.573, 12.217], [-6.392, 9.577, 12.219], [-0.004, 6.386, 12.216], [-3.202, 6.376, 12.214], [3.184, 3.187, 12.217], [-0.001, 3.186, 12.219], [-8.006, 11.152, 12.737], [-7.957, 14.392, 12.712], [-4.776, 7.997, 12.727], [-4.788, 11.172, 12.738], [-1.578, 4.805, 12.723], [-1.627, 7.95, 12.73], [1.578, 1.575, 12.738], [1.59, 4.786, 12.74], [-6.323, 14.253, 15.096], [-6.981, 11.732, 15.115], [-8.138, 16.067, 15.096], [-8.834, 13.561, 15.049], [-9.944, 17.885, 15.112], [-10.662, 15.413, 15.114], [-11.783, 19.706, 15.065], [-12.491, 17.227, 15.089], [-13.612, 21.555, 15.11], [-14.305, 19.048, 15.101], [-15.458, 23.382, 15.07], [-16.113, 20.856, 15.103], [-17.278, 25.218, 15.11], [-17.936, 22.67, 15.086], [-8.445, 12.12, 17.355], [-5.932, 12.81, 17.374], [-10.271, 13.946, 17.356], [-7.77, 14.621, 17.358], [-12.09, 15.773, 17.368], [-9.582, 16.459, 17.374], [-13.926, 17.588, 17.36], [-11.412, 18.274, 17.36], [-15.738, 19.423, 17.375], [-13.234, 20.106, 17.357], [-17.573, 21.236, 17.36], [-15.055, 21.928, 17.358], [-19.389, 23.072, 17.366], [-16.888, 23.748, 17.36], [-7.387, 13.18, 19.575], [-8.071, 10.671, 19.575], [-9.211, 15.004, 19.575], [-9.895, 12.496, 19.575], [-11.035, 16.829, 19.575], [-11.72, 14.32, 19.575], [-12.86, 18.653, 19.575], [-13.544, 16.144, 19.575], [-14.684, 20.477, 19.575], [-15.368, 17.969, 19.575], [-16.508, 22.302, 19.575], [-17.193, 19.793, 19.575], [-18.333, 24.126, 19.575], [-19.017, 21.618, 19.575], [-6.322, 14.244, 21.763], [-7.007, 11.736, 21.763], [-8.147, 16.068, 21.763], [-8.831, 13.56, 21.763], [-9.971, 17.893, 21.763], [-10.655, 15.384, 21.763], [-11.796, 19.717, 21.763], [-12.48, 17.209, 21.763], [-13.62, 21.542, 21.763], [-14.304, 19.033, 21.763], [-15.444, 23.366, 21.763], [-16.128, 20.857, 21.763], [-17.269, 25.19, 21.763], [-17.953, 22.682, 21.763]]}, "notes_on_the_results": {"warnings": ["The ceramic's top, from which the height is taken, is at its highest Hf, and 0.35 Å above the bare face's. Of the atoms in its outer 1 Å, 8 of 8 Hf have risen by 0.47 to 0.50 Å and 8 of 8 N have sunk by 0.17 to 0.18 Å.", "The ceramic itself would cleave for less than the work of adhesion, at 4.09 J/m².", "By PET-MAD's energies of known phases, these two would react, by 0.13 eV an atom. This is their contact before any new phase has grown."]}, "run_times": ["search of a film's placings with PET-MAD (120 atoms): 115 s on 16 vCPUs (AMD EPYC).", "r²SCAN+rVV10 relaxation of a slab, 5 runs (56 to 120 atoms): 147 to 3,388 s each on 16 vCPUs (AMD EPYC, Intel Xeon)."]}